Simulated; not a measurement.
{"formula": "Ba5Cr5O14", "space_group": "C2/m", "property": "Raman spectrum", "method": {"name": "harmonic modes at Γ, from force constants by displacements in r²SCAN+U", "program": "The DFT code, with our own scripts for the modes and their symmetries", "known_error": "In our tests on 11 magnets with a gap, ten of them with a U, half of 62 measured Raman lines were met within 1.2%, and nine in ten within 3.8%."}, "notes": ["Only a few kinds of bond are examined in naming a mode's motion, so it may also stretch others.", "Scattering by magnons is left out.", "The remaining notes are on the crystal's structure and ground state.", "In our tests on oxides, the gap in r²SCAN with a U missed measured ones by 0.5 eV on average, and was about as often too wide as too narrow.", "r²SCAN+U can choose the wrong magnetic order, or give one to a crystal that really has none.", "With a U, an order of the d orbitals can distort a crystal far more than it really does."], "caution": "Some of these results are doubtful; see the notes after them.", "structure": {"cell": {"a": 9.958, "b": 5.726, "c": 11.945, "beta": 90.3}, "sites": [["Ba", "2a", 0, 0, 0], ["Ba", "4i", 0.332, 0, 0.5781], ["Ba", "4i", 0.3346, 0, 0.2304], ["Cr", "2c", 0, 0, 0.5], ["Cr", "4i", 0.0038, 0, 0.2899], ["Cr", "4i", 0.332, 0, 0.8665], ["O", "4i", 0.1529, 0, 0.3972], ["O", "4i", 0.1658, 0, 0.8064], ["O", "4i", 0.3324, 0, 0.008], ["O", "8j", 0.0723, 0.2241, 0.6004], ["O", "8j", 0.0842, 0.2498, 0.1918]], "relaxed_in": "r²SCAN+U (U = 1 eV on Cr)", "starting_structure": "a calculated one from the Materials Project"}, "values": {"lines_allowed_by_symmetry": 33, "strongest_line_cm-1": null, "strongest_line_percent_of_area": null, "strongest_line_efficiency_1e-9_per_cm_per_sr": null, "total_efficiency_1e-9_per_cm_per_sr": null, "lines": [{"frequency_cm-1": 70, "symmetry": "Bg", "kinetic_energy_and_motion": "Ba 54%, Cr 25%, O 21%"}, {"frequency_cm-1": 70, "symmetry": "Ag", "kinetic_energy_and_motion": "Ba 54%, Cr 24%, O 21%"}, {"frequency_cm-1": 95, "symmetry": "Ag", "kinetic_energy_and_motion": "Ba 98%"}, {"frequency_cm-1": 114, "symmetry": "Ag", "kinetic_energy_and_motion": "Ba 94%"}, {"frequency_cm-1": 115, "symmetry": "Bg", "kinetic_energy_and_motion": "Ba 94%"}, {"frequency_cm-1": 121, "symmetry": "Ag", "kinetic_energy_and_motion": "Ba 99%"}, {"frequency_cm-1": 133, "symmetry": "Bg", "kinetic_energy_and_motion": "O 99%"}, {"frequency_cm-1": 141, "symmetry": "Ag", "kinetic_energy_and_motion": "Ba 50%, O 30%, Cr 20%"}, {"frequency_cm-1": 142, "symmetry": "Bg", "kinetic_energy_and_motion": "Ba 49%, O 29%, Cr 22%"}, {"frequency_cm-1": 167, "symmetry": "Ag", "kinetic_energy_and_motion": "O 95%"}, {"frequency_cm-1": 169, "symmetry": "Bg", "kinetic_energy_and_motion": "O 95%"}, {"frequency_cm-1": 186, "symmetry": "Ag", "kinetic_energy_and_motion": "Cr 60%, O 39%"}, {"frequency_cm-1": 214, "symmetry": "Bg", "kinetic_energy_and_motion": "O 100%"}, {"frequency_cm-1": 219, "symmetry": "Bg", "kinetic_energy_and_motion": "O 64%, Cr 35%"}, {"frequency_cm-1": 228, "symmetry": "Ag", "kinetic_energy_and_motion": "O 65%, Cr 34%"}, {"frequency_cm-1": 301, "symmetry": "Bg", "kinetic_energy_and_motion": "O 90%"}, {"frequency_cm-1": 303, "symmetry": "Ag", "kinetic_energy_and_motion": "Cr 56%, O 43%"}, {"frequency_cm-1": 304, "symmetry": "Ag", "kinetic_energy_and_motion": "O 76%, Cr 24%"}, {"frequency_cm-1": 332, "symmetry": "Bg", "kinetic_energy_and_motion": "O 75%, Cr 25%"}, {"frequency_cm-1": 336, "symmetry": "Ag", "kinetic_energy_and_motion": "O 62%, Cr 38%"}, {"frequency_cm-1": 351, "symmetry": "Bg", "kinetic_energy_and_motion": "O 63%, Cr 37%"}, {"frequency_cm-1": 378, "symmetry": "Ag", "kinetic_energy_and_motion": "O 61%, Cr 39%"}, {"frequency_cm-1": 393, "symmetry": "Bg", "kinetic_energy_and_motion": "O 93%"}, {"frequency_cm-1": 393, "symmetry": "Ag", "kinetic_energy_and_motion": "O 84%, Cr 16%"}, {"frequency_cm-1": 424, "symmetry": "Ag", "kinetic_energy_and_motion": "O 95%; stretches Cr–O"}, {"frequency_cm-1": 497, "symmetry": "Bg", "kinetic_energy_and_motion": "O 88%; stretches Cr–O"}, {"frequency_cm-1": 529, "symmetry": "Ag", "kinetic_energy_and_motion": "O 94%; stretches Cr–O"}, {"frequency_cm-1": 568, "symmetry": "Ag", "kinetic_energy_and_motion": "O 82%, Cr 18%; stretches Cr–O"}, {"frequency_cm-1": 657, "symmetry": "Ag", "kinetic_energy_and_motion": "O 99%; stretches Cr–O"}, {"frequency_cm-1": 669, "symmetry": "Ag", "kinetic_energy_and_motion": "O 78%, Cr 22%; stretches Cr–O"}, {"frequency_cm-1": 672, "symmetry": "Bg", "kinetic_energy_and_motion": "O 79%, Cr 21%; stretches Cr–O"}, {"frequency_cm-1": 776, "symmetry": "Ag", "kinetic_energy_and_motion": "O 87%; stretches Cr–O"}, {"frequency_cm-1": 811, "symmetry": "Ag", "kinetic_energy_and_motion": "O 83%, Cr 17%; stretches Cr–O"}], "optical_modes_by_where_symmetry_allows_them": {"Raman": "20Ag + 13Bg", "infrared": "14Au + 22Bu"}}, "ground_state": {"method": "r²SCAN+U", "program": "dft", "energy_above_hull_meV_per_atom": 0, "magnetic_order": "ferrimagnetic"}, "notes_on_the_results": {"notes": ["Those differ slightly, which adds to the error of any difference between the runs, and can by itself fail a check.", "The lines' areas aren't calculated. The DFT code gives a magnet's only in a GGA, and in PBEsol without a U this one has no gap, or almost none.", "The lowest frequency is too near zero to tell whether the crystal would distort, since for such a vibration a real one under 60 cm⁻¹ can't be told from an imaginary one.", "An imaginary mode, Bu at 30i cm⁻¹, isn't Raman-active, and so isn't among the lines.", "Its harmonic spectrum, by frozen waves, has a mode of 29i cm⁻¹ at Γ, so the crystal may distort at 0 K, and all of this is for the undistorted structure.", "The remaining notes are on the crystal's structure and ground state.", "The crystal's structure is within 0.1 Å of space group P-3m1.", "The crystal's relaxation began in space group P-3m1 with 24 atoms in the primitive cell, and didn't keep that symmetry."]}, "run_times": {"this_property": ["r²SCAN+U finite-difference Γ-point phonons with their ground state (24 atoms, 120 k-points, spin-polarised): 45 min on 16 vCPUs (Intel Xeon).", "r²SCAN+U finite-difference Γ-point phonons with their ground state (24 atoms, 432 k-points, spin-polarised): 5.8 h on 16 vCPUs (Intel Xeon).", "PBEsol single point (24 atoms, 30 k-points, spin-polarised): 28 s on 4 vCPUs (Intel Xeon).", "Together these used 104 vCPU-hours."]}}